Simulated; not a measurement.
{"formula": "ZnGa8Al5", "space_group": "I-4", "property": "Bader charges", "method": {"name": "r²SCAN, with Bader's analysis of the density", "program": "our DFT code", "known_error": "In our tests on over 100 crystals, our DFT code's and VASP's mean charges of an element differed by 0.01 e in the median, and by about 0.3 e at most, in perchlorates, where our DFT code's match a calculation with all the electrons."}, "notes": ["Sites are numbered by element in the order of the structure's list, and are given only where an element's atoms differ by 0.05 e or more.", "A Bader charge is not an oxidation state: in a salt it's usually smaller, and in an alloy it also counts how the atoms share the space.", "Our own script averages the atoms' charges, and gives any maximum of the density on a bond between two like atoms of a non-metal or metalloid to those atoms.", "Electrons between the atoms, as in an electride, count as an atom's unless the density has a maximum there."], "caution": "The crystal's structure or ground state is in some doubt; see the notes after the results.", "values": {"mean_charges_e": {"Zn": 0.07, "Ga": -0.58, "Al": 0.92}, "charges_of_unlike_sites_e": {"Ga1": -0.05, "Ga2": -1.11, "Al1": 1.06, "Al2": 0.88}, "mean_basin_volumes_Å3": {"Zn": 17.9, "Ga": 21.2, "Al": 13.4}}, "structure": {"cell": {"a": 8.559, "c": 6.955}, "sites": [["Zn", "2a", 0, 0, 0], ["Ga", "8g", 0.0585, 0.1542, 0.3214], ["Ga", "8g", 0.1752, 0.3386, 0.0094], ["Al", "2c", 0, 0.5, 0.25], ["Al", "8g", 0.1512, 0.3932, 0.6271]], "relaxed_in": "r²SCAN", "starting_structure": "a calculated one from the Alexandria database"}, "ground_state": {"method": "r²SCAN", "program": "our DFT code", "energy_above_hull_meV_per_atom": 125, "magnetic_order": "none"}, "notes_on_the_results": {"notes": ["The remaining notes are on the crystal's structure and ground state.", "The crystal's relaxation moved far from the starting structure."]}, "run_times": {"this_property": ["Our DFT code, r²SCAN single point with Bader charges (14 atoms, 7×7×7 k-mesh): 16 s on 16 vCPUs (AMD EPYC)."]}}